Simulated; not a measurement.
{"formula": "Pb4FeSb6S14", "space_group": "P2_1/c", "property": "altermagnetism and spin splitting", "method": {"name": "r²SCAN", "program": "dft", "known_error": "Its classing of a given order agreed with a second analysis for all 137 antiferromagnets in our tests, and r²SCAN overstated the largest splitting by 40% in the one metal that we set against photoemission (Yang et al., arXiv:2405.12575)."}, "notes": ["These values belong to the calculated collinear order, which may well not be the real one, and another order would have others.", "The remaining notes are on the crystal's structure and ground state.", "r²SCAN's large moments can open a gap in a chalcogenide or pnictide of Fe, Co or Ni that is really a metal, as FeSe is, though a real gap may also be over twice as wide.", "r²SCAN can choose the wrong magnetic order, or give one to a crystal that really has none."], "caution": "Some of these results are doubtful; see the notes after them.", "structure": {"cell": {"a": 4.095, "b": 19.409, "c": 15.75, "beta": 92.14}, "sites": [["Pb", "4e", 0.0403, 0.1387, 0.1792], ["Pb", "4e", 0.0717, 0.2438, 0.4207], ["Fe", "2a", 0, 0, 0], ["Sb", "4e", 0.3544, 0.6611, 0.8751], ["Sb", "4e", 0.3591, 0.5548, 0.1052], ["Sb", "4e", 0.3918, 0.0579, 0.8172], ["S", "4e", 0.0133, 0.6017, 0.5831], ["S", "4e", 0.0303, 0.0083, 0.2844], ["S", "4e", 0.0572, 0.1062, 0.4985], ["S", "4e", 0.1039, 0.2027, 0.7172], ["S", "4e", 0.4107, 0.7304, 0.4538], ["S", "4e", 0.4382, 0.6617, 0.1869], ["S", "4e", 0.4726, 0.5449, 0.4064]], "relaxed_in": "r²SCAN", "starting_structure": "a measured one from the Crystallography Open Database"}, "values": {"is_altermagnet": true, "largest_spin_moment_within_a_sphere_μB": 3.37, "wave_type": "d", "mean_splitting_in_the_top_1_eV_of_filled_states_eV": 0.003, "mean_splitting_in_the_bottom_1_eV_of_empty_states_eV": 0.014, "largest_splitting_in_those_filled_states_eV": 0.019, "is_clearly_below_other_sorts_of_order": false, "best_other_order_less_best_altermagnet_meV_per_magnetic_atom": 0.2}, "ground_state": {"method": "r²SCAN", "program": "dft", "energy_above_hull_meV_per_atom": 14, "magnetic_order": "antiferromagnetic", "kind_of_order_is_decided_in_this_method": false}, "notes_on_the_results": {"notes": ["In the calculated order, spins are parallel out to 12.29 Å, and opposed in all of the Fe–Fe pairs at 12.50 Å and in all at 13.06 Å. The real crystal's pattern can be another.", "It is an altermagnet, of d-wave type. No translation or inversion takes one spin's atoms to the other's, but a twofold screw rotation does. So the two spins' bands are split, with a sign that changes across two surfaces through Γ. Of the orders that were searched, the best that isn't an altermagnet lies within 1 meV per Fe of it, which is too close to rank. That compares the best order of each sort on the structure and k-points of the search's rougher runs, and so leaves out what each gains by relaxing. The two oppose about the same shares of the near pairs of spins, so a list of orders by those shares may show them as one. An order that alternates from cell to cell is no altermagnet. For each of the 7 distinct ways to double the cell, the one that is most like this order was also run, with no atom moved from this order's own relaxed structure. The lowest of those, which alternates across the (011) planes, lies within 1 meV per Fe of it, which is too close to rank. The energy that is given for the best other order counts the lowest of the doubled cells too.", "The splittings leave out spin–orbit coupling, and are between each band and the same band of the other spin at its k-point. A mean splitting is over a mesh of 251 k-points that is skewed to keep off the planes where symmetry allows no splitting. The largest splitting found in the top 1 eV of the filled states is 0.019 eV, between −0.98 and −0.96 eV from the valence top, at a point near k = (0.14, 0.22, −0.27). Bands are paired in order of energy, which understates a splitting where they cross. Here k is in the reciprocal axes of the conventional cell.", "The remaining notes are on the crystal's structure and ground state.", "The magnetic order is undecided, since the lowest states are too close to rank with confidence."]}, "run_times": {"this_property": ["r²SCAN single point with band energies (50 atoms, 40 k-points, bands at 125 k-points, spin-polarised): 12 min on 16 vCPUs (Intel Xeon).", "r²SCAN single point, 8 runs (spin-polarised): from 2.5 min to 13 min (both of those: 100 atoms, 24 k-points) on 16 vCPUs, summing to 57 min.", "Together these used 18 vCPU-hours."]}}